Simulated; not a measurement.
{"formula": "V2Mo6Cr", "space_group": "P-3m1", "property": "relaxed structure and formation energy", "method": {"name": "r²SCAN", "program": "dft", "known_error": "On alloys and other crystals with few anions or none in our tests, it missed measured formation enthalpies by 0.05 eV per atom and volumes by 1.5% on average. Its competing phases and elements may have used any of our builds. Put on one zero, their energies agreed within 0.13 meV per atom in nine of ten, but about one magnetic run in fifty ended in another state."}, "notes": ["A learned potential took the relaxation's first steps, and DFT finished it. No distortion of lower symmetry was looked for, except any that an order of spins or orbitals brings, so the crystal may be unstable against one.", "The hull is built from a list of measured and predicted phases of these elements, in the same method. Most of those were relaxed by a learned potential and then loosely by DFT, which in a few left the potential's cell as it was.", "In our tests the cohesive energies of 22 transition metals missed by 0.4 eV per atom on average, and a compound carries its elements' errors in proportion.", "The states at the Fermi level are averaged over about 0.1 eV.", "A label such as Mo1 counts that element's sites, in the structure's order.", "The formation energy is relative to bcc V, bcc Mo and antiferromagnetic bcc Cr.", "Our list of phases has no other structure of this formula, so none was compared.", "r²SCAN puts the magnetic metals Cr, Fe and Co too low in energy beside many of their compounds, so one that has been made can seem unstable, most of all where that element is among its competing phases. In our tests, the formation energies of CoSb, Co₂P, Zr₂Co, HfCo₂, FeGe, FeSi and Cr₃Si lay about 0.1 to 0.2 eV per atom above measured ones, but those of Pt's alloys with Cr or Fe (CrPt₃, FePt, FePt₃ and Fe₃Pt) lay about as far below."], "structure": {"cell": {"a": 4.364, "c": 7.984}, "sites": [["V", "2d", "1/3", "2/3", 0.445], ["Mo", "2c", 0, 0, 0.3338], ["Mo", "2d", "1/3", "2/3", 0.109], ["Mo", "2d", "1/3", "2/3", 0.7762], ["Cr", "1a", 0, 0, 0]], "relaxed_in": "r²SCAN", "before_relaxation": {"source": "a calculated one from the Alexandria database", "space_group": "P-3m1", "cell": {"a": 4.387, "c": 8.025}, "sites": [["V", "2d", "1/3", "2/3", 0.4449], ["Mo", "2c", 0, 0, 0.3341], ["Mo", "2d", "1/3", "2/3", 0.1096], ["Mo", "2d", "1/3", "2/3", 0.7759], ["Cr", "1a", 0, 0, 0]]}}, "values": {"formation_energy_eV_per_atom": -0.019, "energy_above_hull_meV_per_atom": 76, "cohesive_energy_eV_per_atom": 5.2, "band_gap_eV": 0.0, "states_at_fermi_level_per_eV_per_atom": 0.53, "unenhanced_sommerfeld_coefficient_mJ_per_K2_per_mol_of_atoms": 1.26, "density_g_per_cm3": 9.2, "volume_Å3_per_atom": 14.63, "magnetic_order": "none", "dimensions_of_bonding": 3, "is_polar": false, "nearest_neighbours_Å": {"V–Mo": 2.64, "Mo–Mo": 2.65, "Mo–Cr": 2.66}, "neighbours": {"V": "11 Mo (5 at 2.64 to 2.68 and 6 at 3.08 Å) and 3 V at 2.67 Å", "Mo1": "7 Mo (1 at 2.65, 3 at 2.67 and 3 at 3.09 Å), 1 Cr at 2.66 Å and 6 V (3 at 2.67 and 3 at 3.08 Å)", "Mo2": "10 Mo (4 at 2.66 to 2.68 and 6 at 3.06 to 3.09 Å), 3 Cr at 2.67 Å and 1 V at 2.68 Å", "Mo3": "4 V (1 at 2.64 and 3 at 3.08 Å), 7 Mo (1 at 2.66, 3 at 2.67 and 3 at 2.68 Å) and 3 Cr at 3.09 Å", "Cr": "14 Mo (2 at 2.66, 6 at 2.67 and 6 at 3.09 Å)"}, "lowest_mixture_of_other_formulas": [{"formula": "V2Mo7", "space_group": "P-3m1", "share_of_atoms": 0.667, "formation_energy_eV_per_atom": -0.098, "structure_is_by_analogy": true}, {"formula": "VMo2", "space_group": "I4/mmm", "share_of_atoms": 0.222, "formation_energy_eV_per_atom": -0.131, "structure_is_from": "Alexandria"}, {"formula": "Cr", "share_of_atoms": 0.111}], "energy_above_that_mixture_meV_per_atom": 76}, "notes_on_the_results": {"notes": ["No lower state came from starting with parallel or opposed spins."]}, "run_times": {"relaxation_and_ground_state": ["The learned potential PET-OMat, first guess at the structure, which DFT may not use (9 atoms): 9 s on 4 vCPUs (AMD EPYC).", "r²SCAN single point, 6 runs (9 atoms): from 8 s (288 k-points, light settings) to 18 s (847 k-points) on 4 vCPUs (AMD EPYC), summing to 84 s.", "r²SCAN single point, 6 runs (18 atoms, 144 k-points, spin-polarised, light settings): 12 to 25 s each on 16 vCPUs (AMD EPYC), summing to 1.9 min.", "r²SCAN relaxation, 5 runs: from 9 s (9 atoms, 375 k-points, 5 steps) to 81 s (18 atoms, 135 k-points, spin-polarised, 8 steps) on 16 vCPUs (AMD EPYC), summing to 3.0 min.", "r²SCAN single point, 2 runs (9 atoms, spin-polarised, light settings): 28 s (243 k-points) and 37 s (288 k-points) on 4 vCPUs (AMD EPYC).", "r²SCAN single point with band energies (9 atoms, 405 k-points, bands at 202 k-points): 10 s on 16 vCPUs (AMD EPYC).", "Together these used 92 vCPU-minutes."]}}